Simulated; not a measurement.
{"material": "amorphous Ti₀.₆Er₀.₄O₁.₈ on GaN", "family": "amorphous insulators on GaN and silicon carbide", "design": {"channel": "GaN", "host": "Ti", "guest": "Er", "share": 0.4, "nitrogen": 0}, "what": "one cell of amorphous Ti₀.₆Er₀.₄O₁.₈", "formula": "Er14Ti21O63", "method": "Quenched from the melt with the learned potential PET-MAD, which also gave the vibrations, and relaxed with its cell in r²SCAN (our DFT code). The gap with vibrations is from one snapshot, so its difference from the gap at rest is noisy. A gap is at Γ. It passes over one filled level for every 20 anions, and up to as many empty ones that are spread over fewer than ten atoms. The optical permittivity is from r²SCAN in VASP.", "check_against_measurements": {"summary": "Barriers for holes were compared with 18 photoemission values from three groups, mostly of simple oxides on GaN. A change of insulator within one group's values was 0.63 eV off, against 1.03 eV for predicting no change, but among the metal oxides alone it was hardly better than predicting no change. Barriers for electrons failed the same check (1.6 eV off, no better than no change), and oxynitrides, the interface's own dipole and the other properties are unchecked.", "properties": {"barrier for holes": {"bar": "missed, with an error in a change of 0.63 eV, where 0.5 was allowed and predicting no change gives 1.03", "least_change_taken_as_resolved": "0.65 eV"}}, "failed": {"barrier for electrons": "an error in a change of 1.63 eV, against a bar of 0.50 and 1.60 for predicting no change"}}, "caveats": ["The learned potential treated Er as Y. DFT has Er with its 4f shell in the core, so the edges leave out any 4f levels.", "The hybrid's gaps of these glasses can miss those of real films by about 2 eV either way. Silica's is 9.9 eV against a measured 8.9 (Afanas'ev and Stesmans, 2000), and MgO's barriers on GaN are 2.3 eV for holes and 0.1 for electrons, against a measured 1.2 and 2.8 (Supardan and colleagues, 2019)."], "caution": "Some of these results are doubtful; see the notes after them.", "quench_ps": 13.8, "partly_crystallised": false, "density_g_cm3": 5.622, "optical_permittivity_zz": 4.302, "gap_ev": {"r2scan": 3.637, "hse06": 4.879, "dielectric_dependent_pbe0": 5.477, "dielectric_dependent_pbe0_with_vibrations": 5.125}, "cations": {"Er": {"anions_around": 7.214, "median_bond_angstrom": 2.282}, "Ti": {"anions_around": 5.238, "median_bond_angstrom": 1.914}}, "largest_force_left_ev_angstrom": 0.058, "structure_from_learned_potential": {"lattice_angstrom": [[10.969, 0.0, 0.0], [0.0, 10.969, 0.0], [0.0, 0.0, 10.969]], "sites_fractional": [["O", 0.7249, 0.5382, 0.3229], ["O", 0.7796, 0.8081, 0.2786], ["O", 0.8542, 0.6494, 0.4818], ["O", 0.8731, 0.7455, 0.771], ["Er", 0.1497, 0.3327, 0.1878], ["Ti", 0.4051, 0.2559, 0.8696], ["O", 0.2988, 0.1197, 0.333], ["Er", 0.8552, 0.3469, 0.6041], ["Ti", 0.9436, 0.1795, 0.3397], ["O", 0.7175, 0.1908, 0.9995], ["O", 0.8393, 0.3283, 0.3924], ["Er", 0.4028, 0.9786, 0.7703], ["O", 0.777, 0.2256, 0.7451], ["O", 0.7247, 0.8826, 0.5518], ["O", 0.3766, 0.8893, 0.2169], ["Er", 0.4577, 0.395, 0.5696], ["O", 0.2581, 0.3979, 0.4971], ["O", 0.3235, 0.6511, 0.2834], ["Er", 0.8572, 0.3516, 0.0365], ["Ti", 0.6783, 0.3808, 0.3498], ["O", 0.433, 0.5628, 0.8785], ["O", 0.0294, 0.0301, 0.2981], ["Ti", 0.5562, 0.5025, 0.9591], ["O", 0.0989, 0.6267, 0.4269], ["Ti", 0.5988, 0.2309, 0.1152], ["Ti", 0.6566, 0.2458, 0.8444], ["Ti", 0.9974, 0.6303, 0.0745], ["O", 0.0909, 0.637, 0.6863], ["Er", 0.706, 0.675, 0.146], ["O", 0.4253, 0.2015, 0.5145], ["O", 0.8176, 0.0126, 0.375], ["O", 0.0618, 0.3344, 0.9968], ["O", 0.601, 0.8351, 0.0933], ["Er", 0.9442, 0.9087, 0.9102], ["Ti", 0.4209, 0.5184, 0.2487], ["Ti", 0.9121, 0.9111, 0.2399], ["Ti", 0.2153, 0.8042, 0.9309], ["O", 0.3526, 0.9277, 0.583], ["Ti", 0.8131, 0.6128, 0.8554], ["O", 0.5033, 0.3184, 0.0041], ["O", 0.3347, 0.3931, 0.2082], ["Ti", 0.1545, 0.1987, 0.9376], ["Ti", 0.3788, 0.6258, 0.7212], ["Er", 0.3932, 0.822, 0.4134], ["Ti", 0.6802, 0.8937, 0.3922], ["O", 0.1933, 0.8432, 0.3664], ["O", 0.5157, 0.589, 0.6409], ["O", 0.5383, 0.9881, 0.3908], ["O", 0.8879, 0.9972, 0.7256], ["O", 0.507, 0.4799, 0.3858], ["O", 0.2892, 0.1316, 0.8328], ["O", 0.8743, 0.5334, 0.1428], ["O", 0.014, 0.7559, 0.2107], ["O", 0.0834, 0.2646, 0.3721], ["O", 0.0303, 0.0986, 0.8848], ["Ti", 0.4615, 0.1339, 0.3665], ["Er", 0.9343, 0.5198, 0.3498], ["O", 0.6649, 0.396, 0.5281], ["O", 0.8134, 0.5441, 0.695], ["Ti", 0.4752, 0.929, 0.0933], ["O", 0.7046, 0.3505, 0.173], ["O", 0.2768, 0.4907, 0.7051], ["O", 0.0068, 0.4717, 0.5518], ["O", 0.1178, 0.8634, 0.8136], ["O", 0.202, 0.1575, 0.0866], ["O", 0.0449, 0.2921, 0.73], ["O", 0.881, 0.9657, 0.0989], ["O", 0.5116, 0.0894, 0.1439], ["O", 0.3669, 0.9056, 0.9616], ["O", 0.0966, 0.5365, 0.2044], ["O", 0.5665, 0.2485, 0.3053], ["O", 0.6994, 0.4104, 0.8982], ["O", 0.6687, 0.6323, 0.9413], ["O", 0.9405, 0.2431, 0.1916], ["O", 0.1363, 0.061, 0.6339], ["O", 0.5348, 0.551, 0.123], ["Er", 0.2173, 0.195, 0.503], ["Ti", 0.0087, 0.1297, 0.7115], ["O", 0.8795, 0.7303, 0.0072], ["O", 0.1461, 0.6452, 0.9695], ["O", 0.9382, 0.5197, 0.9181], ["O", 0.9768, 0.8376, 0.56], ["Er", 0.2018, 0.9904, 0.2043], ["O", 0.5021, 0.3299, 0.759], ["Ti", 0.8721, 0.9663, 0.562], ["Er", 0.1232, 0.4723, 0.8439], ["Ti", 0.9334, 0.6617, 0.6264], ["Er", 0.1751, 0.8354, 0.619], ["O", 0.5797, 0.7525, 0.3949], ["O", 0.2676, 0.3425, 0.9074], ["O", 0.2951, 0.6694, 0.5554], ["O", 0.1312, 0.886, 0.0441], ["Er", 0.662, 0.6112, 0.5071], ["O", 0.5295, 0.1194, 0.8459], ["O", 0.9256, 0.144, 0.5465], ["Ti", 0.1585, 0.6959, 0.2951], ["Ti", 0.1761, 0.5315, 0.5555], ["O", 0.3298, 0.775, 0.7779]]}, "structure_after_r2scan": {"lattice_angstrom": [[11.111, -0.064, -0.147], [-0.064, 10.639, -0.043], [-0.147, -0.043, 10.883]], "sites_fractional": [["O", 0.7247, 0.5437, 0.3284], ["O", 0.8069, 0.7812, 0.2893], ["O", 0.8594, 0.6105, 0.5083], ["O", 0.8555, 0.7587, 0.7825], ["Er", 0.1446, 0.3287, 0.1946], ["Ti", 0.4066, 0.2561, 0.8694], ["O", 0.3058, 0.1075, 0.3296], ["Er", 0.855, 0.3676, 0.6036], ["Ti", 0.9488, 0.1794, 0.3502], ["O", 0.7198, 0.1981, 0.9965], ["O", 0.8345, 0.3295, 0.397], ["Er", 0.414, 0.9743, 0.7791], ["O", 0.7649, 0.2395, 0.7317], ["O", 0.7253, 0.8563, 0.5272], ["O", 0.3669, 0.8801, 0.218], ["Er", 0.4662, 0.3985, 0.5643], ["O", 0.2719, 0.3897, 0.4994], ["O", 0.3193, 0.6477, 0.3011], ["Er", 0.8592, 0.3551, 0.0442], ["Ti", 0.6765, 0.3811, 0.3543], ["O", 0.439, 0.5755, 0.8688], ["O", 0.0252, 0.0249, 0.2997], ["Ti", 0.5535, 0.5143, 0.9594], ["O", 0.0862, 0.6309, 0.4353], ["Ti", 0.6039, 0.2338, 0.1112], ["Ti", 0.6552, 0.2586, 0.8375], ["Ti", 0.0023, 0.6311, 0.0764], ["O", 0.0669, 0.6061, 0.6877], ["Er", 0.7025, 0.6647, 0.1613], ["O", 0.4434, 0.2029, 0.5027], ["O", 0.8076, 0.0084, 0.3573], ["O", 0.0651, 0.3282, 0.0011], ["O", 0.6188, 0.8578, 0.1674], ["Er", 0.9474, 0.9126, 0.9038], ["Ti", 0.4159, 0.5193, 0.2465], ["Ti", 0.9117, 0.9099, 0.2327], ["Ti", 0.2126, 0.8002, 0.9197], ["O", 0.351, 0.946, 0.5851], ["Ti", 0.8101, 0.614, 0.8721], ["O", 0.5044, 0.3256, 0.0016], ["O", 0.3278, 0.3935, 0.1972], ["Ti", 0.1607, 0.1897, 0.945], ["Ti", 0.369, 0.632, 0.708], ["Er", 0.395, 0.8224, 0.4197], ["Ti", 0.6761, 0.8822, 0.3536], ["O", 0.1983, 0.8496, 0.3851], ["O", 0.5065, 0.6022, 0.6234], ["O", 0.5368, 0.9798, 0.3896], ["O", 0.8791, 0.0027, 0.7178], ["O", 0.5072, 0.4618, 0.3745], ["O", 0.2972, 0.1159, 0.8449], ["O", 0.8723, 0.5412, 0.1483], ["O", 0.0423, 0.7772, 0.2026], ["O", 0.0983, 0.2412, 0.3745], ["O", 0.0359, 0.0984, 0.8729], ["Ti", 0.469, 0.129, 0.3549], ["Er", 0.9301, 0.5157, 0.3489], ["O", 0.6652, 0.41, 0.5306], ["O", 0.8189, 0.5432, 0.7157], ["Ti", 0.4762, 0.9242, 0.1101], ["O", 0.697, 0.3679, 0.1651], ["O", 0.2665, 0.4951, 0.7083], ["O", 0.0303, 0.4264, 0.5169], ["O", 0.1027, 0.8437, 0.8004], ["O", 0.1988, 0.1529, 0.0996], ["O", 0.0203, 0.3055, 0.7309], ["O", 0.8834, 0.9709, 0.0899], ["O", 0.4948, 0.0944, 0.1384], ["O", 0.3942, 0.8868, 0.9647], ["O", 0.092, 0.5373, 0.2114], ["O", 0.5917, 0.2316, 0.2978], ["O", 0.6995, 0.4265, 0.9001], ["O", 0.6688, 0.6487, 0.9572], ["O", 0.9428, 0.2659, 0.2046], ["O", 0.1329, 0.0711, 0.6284], ["O", 0.5228, 0.5658, 0.1228], ["Er", 0.2419, 0.1812, 0.5006], ["Ti", 0.0029, 0.1365, 0.7013], ["O", 0.8895, 0.7351, 0.0096], ["O", 0.1485, 0.6438, 0.9705], ["O", 0.9411, 0.518, 0.9315], ["O", 0.973, 0.8402, 0.5602], ["Er", 0.1935, 0.9788, 0.2091], ["O", 0.4982, 0.3369, 0.7568], ["Ti", 0.8584, 0.9618, 0.5535], ["Er", 0.1161, 0.4652, 0.8459], ["Ti", 0.928, 0.6807, 0.646], ["Er", 0.1766, 0.8503, 0.6088], ["O", 0.5729, 0.739, 0.3753], ["O", 0.2633, 0.3349, 0.8988], ["O", 0.2846, 0.6775, 0.5571], ["O", 0.1444, 0.9045, 0.0234], ["Er", 0.6654, 0.6265, 0.5081], ["O", 0.5342, 0.124, 0.8419], ["O", 0.9164, 0.1418, 0.5358], ["Ti", 0.1582, 0.6957, 0.3087], ["Ti", 0.1664, 0.5136, 0.5518], ["O", 0.318, 0.7849, 0.7708]]}, "notes_on_the_results": {"known_limit": "Against 12 measured cases on GaN and SiC, ten of this method's conduction edges were within about 0.8 eV, as often high as low. MgO's was about 3 eV too low, and that of an oxide of Al and Ti 1.5 eV too high. So a change in the barrier for electrons between insulators was no better than predicting none. Where our DFT code holds a lanthanide's 4f shell in the core, it uses pslibrary's PAW files with an added f projector. That projector was set by agreement with VASP, so a repeat in VASP isn't wholly independent. "}, "run_times": ["r²SCAN and HSE06 on the channel's crystal in our DFT code (4 atoms): 11 s on 16 vCPUs (Intel Xeon).", "melt, quench and vibrations of the glass with PET-MAD, 6 runs (98 atoms): 1,805 to 2,262 s each on 4 vCPUs (AMD EPYC).", "r²SCAN relaxation of the glass in our DFT code, 6 runs (98 atoms): 134 to 390 s each on 16 vCPUs (AMD EPYC).", "levels of the glass in our DFT code, once with HSE06 and twice with dielectric-dependent PBE0, 6 runs (98 atoms): 237 to 1,114 s each on 16 vCPUs (AMD EPYC, Intel Xeon).", "melt and quench of the insulator on the channel with PET-MAD, 10 runs (289 atoms): 1,018 to 2,048 s each on 16 vCPUs (AMD EPYC).", "r²SCAN relaxation of the stack in our DFT code, 10 runs (379 atoms): 440 to 1,015 s each on 16 vCPUs (AMD EPYC, Intel Xeon)."]}